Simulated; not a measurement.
{"formula": "Ce2Fe2O3S2", "space_group": "I4/mmm", "property": "magnetocrystalline anisotropy and orbital moments", "method": {"name": "r²SCAN with spin–orbit coupling, by second variation with a local stand-in for r²SCAN's exchange–correlation kernel in the spins' response", "program": "dft", "known_error": "Our tests hardly cover such a crystal, and so don't give its error."}, "notes": ["These values belong to the calculated collinear order, which may well not be the real one, and another order would have others.", "None of the figures below is given as a value, since its Ce has a 4f moment, which semilocal functionals spread into a band, so that in our tests on CeRh₃B₂ and CePd₂Al₃, of three such metals, PBE's easy direction was wrong.", "The finest k-mesh has 1,600 points, with 154 empty bands and a smearing of 0.1 eV.", "In the calculated order, spins are parallel out to 2.83 Å, and opposed in all of the Ce–Fe pairs at 3.69 Å and in none of the Ce–Ce pairs at 3.74 Å. The real crystal's pattern can be another.", "An element's sites are numbered as they come in the structure.", "The remaining notes are on the crystal's structure and ground state.", "r²SCAN leaves the 4f electron of trivalent Ce at the Fermi level, which can make an insulator a metal. A partly filled 4f shell has several states in r²SCAN, and a calculation can end in one that is up to 0.1 eV per atom above the lowest.", "Without a U, r²SCAN can turn an insulating oxide or halide with moments into a metal.", "r²SCAN can give a metal moments that are too large, or that the real one lacks, and can choose the wrong order.", "r²SCAN puts the magnetic metals Cr, Fe and Co too low in energy beside many of their compounds, so this crystal's energy above the hull may be too high."], "caution": "The crystal's structure or ground state is in some doubt; see the notes after the results.", "structure": {"cell": {"a": 3.996, "c": 17.335}, "sites": [["Ce", "4e", 0, 0, 0.1792], ["Fe", "4c", 0, 0.5, 0], ["O", "2a", 0, 0, 0], ["O", "4d", 0, 0.5, 0.25], ["S", "4e", 0, 0, 0.4042]], "relaxed_in": "r²SCAN", "starting_structure": "a calculated one from the Materials Project"}, "values": {"anisotropy_constant_MJ_per_m3": null}, "ground_state": {"method": "r²SCAN", "program": "dft", "energy_above_hull_meV_per_atom": 67, "magnetic_order": "ferrimagnetic"}, "notes_on_the_results": {"notes": ["Spin–orbit coupling is added to the collinear state by second variation. In r²SCAN the spin moments within atomic spheres are Ce −0.77, Fe 3.20, O1 0.26, S 0.16 μB. The net spin moment gives μ₀M = 0.51 T. The magnetic atoms are taken to be those of Ce and Fe.", "The spins come out lying in the plane at right angles to c. Along c they cost 0.139 meV per magnetic atom more, so K = −0.64 MJ/m³, to within about 0.17 from the k-points and their smearing. The order has less symmetry than the crystal, and these directions are for one of its domains.", "Orbital moments within atomic spheres, in second variation, with the spins along c and then along a, and positive where parallel to the atom's spin: Ce −0.174 and −0.199; Fe 0.040 and 0.050 μB.", "The remaining notes are on the crystal's structure and ground state.", "A distortion to a lower symmetry shifts atoms by up to 0.04 Å, which is averaged out in the structure that is given."]}, "run_times": {"this_property": ["r²SCAN single point with force-theorem magnetic anisotropy, stopped by an error, 2 runs (18 atoms, 200 k-points, spin-polarised): 4.4 min and 13 min (1,600-point k-mesh for the non-self-consistent bands) on 16 vCPUs (AMD EPYC).", "r²SCAN single point with force-theorem magnetic anisotropy (18 atoms, 200 k-points, spin-polarised): 10 min on 16 vCPUs (AMD EPYC).", "r²SCAN single point with force-theorem magnetic anisotropy (18 atoms, 200 k-points, 1,600-point k-mesh for the non-self-consistent bands, spin-polarised): 12 min on 32 vCPUs (AMD EPYC).", "pymatgen, Ewald sums of magnetic dipoles: 1 s on 4 vCPUs (AMD EPYC).", "Together these used 13 vCPU-hours."]}}